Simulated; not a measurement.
{"formula": "NiIrAsO6", "space_group": "P-31c", "property": "relaxed structure and formation energy", "method": {"name": "r²SCAN+U (U = 2.4 eV on Ni)", "program": "Our DFT code, and our DFT code for spin–orbit coupling, in r²SCAN's locally collinear form", "known_error": "On oxides and halides with a U in our tests, it missed measured formation enthalpies by 0.03 eV per atom and volumes by 1% on average. Its competing phases and elements may have used any of our builds. Put on one zero, their energies agreed within 0.13 meV per atom in nine of ten, but about one magnetic run in fifty ended in another state."}, "notes": ["A learned potential took the relaxation's first steps, and DFT finished it. No distortion of lower symmetry was looked for, except any that an order of spins or orbitals brings, so the crystal may be unstable against one.", "The hull is built from a list of measured and predicted phases of these elements, in the same method. Most of those were relaxed by a learned potential and then loosely by DFT, which in a few left the potential's cell as it was.", "The energies of the metals with a U, and of O₂, F₂ and Cl₂, each have a shift that is fitted to measured formation enthalpies.", "Our list of phases has no other structure of this formula, so none was compared.", "The magnetic orders were compared without spin–orbit coupling, which is strong on Ir, and can change which is lowest.", "r²SCAN+U can choose the wrong magnetic order, or give one to a crystal that really has none."], "caution": "Some of these results are doubtful; see the notes after them.", "values": {"formation_energy_eV_per_atom": -1.157, "energy_above_hull_meV_per_atom": 77, "band_gap_eV": 0.0, "states_at_fermi_level_per_eV_per_atom": 0.14, "unenhanced_sommerfeld_coefficient_mJ_per_K2_per_mol_of_atoms": 0.33, "density_g_per_cm3": 7.59, "volume_Å3_per_atom": 10.25, "magnetic_order": "ferrimagnetic", "kind_of_order_is_decided_in_this_method": true, "net_moment_μB_per_formula_unit": 0.0, "formation_energy_with_spin_orbit_eV_per_atom": -1.168, "band_gap_with_spin_orbit_eV": 0.0, "states_at_fermi_level_with_spin_orbit_per_eV_per_atom": 0.12, "dimensions_of_bonding": 3, "is_polar": false, "nearest_neighbours_Å": {"As–O": 1.85, "Ir–O": 1.95, "Ni–O": 2.1}, "neighbours": {"Ni": "6 O at 2.10 Å [NiO₆ octahedron]", "Ir": "6 O at 1.95 Å [IrO₆ octahedron, angles 79 to 96°]", "As": "6 O at 1.85 Å [AsO₆ octahedron, angles 85 to 93°]", "O": "1 As at 1.85 Å, 1 Ir at 1.95 Å and 1 Ni at 2.10 Å"}, "shortest_distances_of_other_pairs_Å": {"Ni–Ir": 3.59}, "lowest_mixture_of_other_formulas": [{"formula": "NiAs2O6", "space_group": "P-31m", "share_of_atoms": 0.5, "formation_energy_eV_per_atom": -1.414, "structure_is_from": "the Materials Project"}, {"formula": "NiIr2O6", "space_group": "P4_2/mnm", "share_of_atoms": 0.5, "formation_energy_eV_per_atom": -1.053, "structure_is_by_analogy": true}], "energy_above_that_mixture_meV_per_atom": 77}, "structure": {"cell": {"a": 4.964, "c": 8.649}, "sites": [["Ni", "2b", 0, 0, 0], ["Ir", "2c", "1/3", "2/3", 0.25], ["As", "2d", "2/3", "1/3", 0.25], ["O", "12i", 0.0166, 0.3611, 0.6334]], "relaxed_in": "r²SCAN+U (U = 2.4 eV on Ni)", "before_relaxation": {"source": "a calculated one from the Alexandria database", "space_group": "P-31c", "cell": {"a": 5.043, "c": 8.781}, "sites": [["Ni", "2b", 0, 0, 0], ["Ir", "2c", "1/3", "2/3", 0.25], ["As", "2d", "2/3", "1/3", 0.25], ["O", "12i", 0.0144, 0.3588, 0.634]]}}, "notes_on_the_results": {"notes": ["The values with spin–orbit coupling rest on a further run, with no atom moved and the spins started along c. All the others leave it out. In our tests on six compounds, our DFT code and VASP differed by 0.01 eV per atom on average in the coupling's effect on the formation energy. The states vary steeply with energy near the Fermi level, so their average can be far from the density at that level itself.", "The states at the Fermi level are averaged over about 0.1 eV. Its bands overlap so little that this average may be what gives it most of them, so they and the Sommerfeld coefficient are only rough.", "Through its 6 O, Ni shares corners with 6 Ir and 6 As. Through its 6 O, Ir shares edges with 3 As, and corners with 6 Ni. Through its 6 O, As shares edges with 3 Ir, and corners with 6 Ni.", "The formation energy is relative to Ni's fitted energy, fcc Ir, black As (not its usual form) and O₂'s fitted energy.", "The Ir ions lie on a symmetry axis and, by a rough count from the net moment, may have their d level partly filled, and no run started from a Jahn–Teller distortion that alternates from ion to ion. So r²SCAN+U could have missed a gap that needs such a distortion, or an order of the orbitals or charges.", "Occupations of the d shells' natural orbitals, out of 1 for each spin, with U = 2.4 eV on Ni: Ni, majority 1.00, 0.99 × 4 and minority 1.00 × 3, 0.12 × 2.", "The electrons with a U may settle in several states, and this is the lowest that a search found in this cell.", "It has no gap, as the valence and conduction bands overlap, by at least 0.19 eV.", "With spin–orbit coupling it has no gap, as the valence and conduction bands, of both spins together, touch. Without it there is none, as they overlap by at least 0.19 eV.", "The crystal comes out as a metal with its U, which suits insulators: a U favours moments, and an order of charges or orbitals that would open a gap can be missed.", "That build's U acts on slightly different orbitals, and its runs started from the ground state's moments, but not from its filling of the orbitals. Of the runs with and without the coupling, our DFT code warned, as it usually does for a metal with a U, that a state with another order of spins, orbitals or charges may be lower and have a gap.", "With spin–orbit coupling, Ir's spin density can point many ways within each atom, and r²SCAN has no unique form for that. The run with it takes the locally collinear form, which follows the spin's direction at each point. The gap and Ir's spin can depend strongly on that choice, and on the code. The projected form, which is our DFT code's default and takes only the spin along one axis, tends to give narrower gaps, and the multicollinear form wider ones. None is known to be the most accurate. We haven't tested this form's energies or densities of states against another code."]}, "run_times": {"relaxation_and_ground_state": ["The learned potential PET-OMat, first guess at the structure, which DFT may not use (18 atoms): 10 s on 4 vCPUs (AMD EPYC).", "Our DFT code, r²SCAN+U single point, 6 runs (18 atoms): from 10 s (48 k-points, spin-polarised, light settings) to 20 s (192 k-points, spin-polarised, light settings) on 4 vCPUs (AMD EPYC), summing to 82 s.", "Our DFT code, r²SCAN+U single point, 11 runs (spin-polarised): from 10 s (18 atoms, 196 k-points, light settings) to 37 s (36 atoms, 96 k-points, light settings) on 16 vCPUs (AMD EPYC), summing to 3.8 min.", "Our DFT code, r²SCAN+U search for the lowest filling of the orbitals, 2 runs (18 atoms, 18 k-points, spin-polarised, light settings): 11 to 40 s each on 4 vCPUs (AMD EPYC).", "Our DFT code, r²SCAN+U relaxation, 3 runs (spin-polarised): from 18 s (18 atoms, 320 k-points, 6 steps) to 1.9 min (36 atoms, 108 k-points, 8 steps) on 16 vCPUs (AMD EPYC), summing to 2.5 min.", "Our DFT code, r²SCAN+U single point with band energies, 5 runs (18 atoms, 600 k-points, spin-polarised): from 16 s (bands at 36 k-points) to 50 s (bands at 476 k-points) on 16 vCPUs (AMD EPYC), summing to 2.2 min.", "Our DFT code, r²SCAN+U single point with band energies (18 atoms, 144 k-points, bands at 19 k-points, with the density of states on a finer mesh, spin-polarised): 1.7 min on 4 vCPUs (Intel Xeon).", "Our DFT code, r²SCAN+U+SOC single point with band energies (18 atoms, 144 k-points, bands at 19 k-points, with a search for the band edges over many further k-points, with the density of states on a finer mesh): 35 min on 4 vCPUs (Intel Xeon).", "Together these used 4.8 vCPU-hours."]}}